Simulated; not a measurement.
{"formula": "La5Y3P8", "space_group": "R-3m", "property": "orbital make-up of the electronic states", "method": {"name": "r²SCAN+rVV10, with Löwdin's projections of the states", "program": "our DFT code", "known_error": "In our tests on 61 crystals, our DFT code and VASP agreed within 0.05 eV on a centre and 1 point on a share nine times in ten, but another choice of orbitals often changes a share by 10 to 60% of itself, and typically moves a centre by 0.1 eV, or by 0.3 for an early metal's d and 0.7 for a metal's p."}, "notes": ["Our DFT code projects the states on free atoms' orbitals, made orthogonal by Löwdin's method, and our own script averages over energy, so counts and shares are approximate.", "A shell's centre is the mean energy of the middle 80% of its filled states, over all its element's atoms, and its marks are the means around their 10% and 90% points. Its count includes its share of the bonds, so a formally empty shell has one too.", "Energies are from the Fermi level, and states are counted down to −12 eV, or −17 for La 5d, Y 4d and P 3p. A shell may have gaps between its marks, so its centre is a mean and needn't be a level. Weight in a distant band can pull a mark far out, and the centre too.", "Densities of states are of both spins, and are converged to about 5%, except beside narrow peaks and in dips. Those at the Fermi level are averaged over about 0.1 eV, so beside a steep edge they take in its tail.", "The rest of the states lies in shells that aren't named, such as most elements' outer s, or in no orbital, as between the atoms. Most metals' empty p shells aren't projected on, so their neighbours' counts and shares take in part of that weight.", "The d shells of La and Y are wide enough to take in part of the neighbours' states, so their weight in the filled states and at the Fermi level can be too high.", "The f shell of La is empty in the free atom, so its count is mixed in from other states, and its weight in the filled states and at the Fermi level depends much on the projection."], "caution": "The crystal's structure or ground state is in some doubt; see the notes after the results.", "structure": {"cell": {"a": 8.359, "c": 20.46}, "sites": [["La", "3a", 0, 0, 0], ["La", "3b", 0, 0, 0.5], ["La", "9d", 0.5, 0, 0.5], ["Y", "9e", 0.5, 0, 0], ["P", "6c", 0, 0, 0.2544], ["P", "18h", 0.1635, 0.8365, 0.5865]], "relaxed_in": "r²SCAN+rVV10", "starting_structure": "a calculated one from the Alexandria database"}, "values": {"filled_shells": {"La 5d": {"electrons_per_atom": 2.0, "centre_eV": null, "lower_mark_eV": null, "upper_mark_eV": -1.0}, "La 4f": {"electrons_per_atom": 0.2, "centre_eV": -1.28, "lower_mark_eV": -4.6, "upper_mark_eV": -0.5}, "Y 4d": {"electrons_per_atom": 1.8, "centre_eV": null, "lower_mark_eV": null, "upper_mark_eV": -1.0}, "P 3p": {"electrons_per_atom": 4.0, "centre_eV": -1.72, "lower_mark_eV": -2.9, "upper_mark_eV": -0.8}}, "states_at_the_fermi_level_per_eV_per_atom": 0.043, "mean_states_per_eV_per_atom_in_ranges_from_the_fermi_level": {"−1.5 to 0 eV": 0.8, "−0.3 to 0 eV": 0.076, "0 to 0.3 eV": 0.041, "0 to 1.5 eV": 0.18}, "shares_at_the_fermi_level_percent": {"P 3p": 57, "La 5d": 21, "Y 4d": 10, "La 4f": 9, "the rest": 2}, "states_at_the_fermi_level_per_eV_per_atom_of_its_element": {"La 5d": 0.03, "La 4f": 0.012, "Y 4d": 0.024, "P 3p": 0.05}}, "ground_state": {"method": "r²SCAN+rVV10", "program": "our DFT code", "energy_above_hull_meV_per_atom": 21, "magnetic_order": "none"}, "notes_on_the_results": {"notes": ["Part of La 5d lies far down, among the s bands, which pull its lower mark down to −8.9 eV, and can pull its centre too, which comes out at −2.53 eV, so neither is given as a value.", "Part of Y 4d lies far down, among the s bands, which pull its lower mark down to −8.6 eV, and can pull its centre too, which comes out at −2.38 eV, so neither is given as a value.", "Within 1.5 eV of the Fermi level the density of states, per eV and atom and averaged over about 0.1 eV, is highest (1.79) at −1.35 eV. It stays above half of that from −2.03 to −0.88 eV, which reaches beyond those 1.5 eV. Within 1.5 eV of the Fermi level it is lowest (0.027) at +0.05 eV.", "The remaining notes are on the crystal's structure and ground state.", "The ground state's bands, in r²SCAN+rVV10, touch or overlap only slightly, and that functional can close a real gap."]}, "run_times": {"this_property": ["Our DFT code, r²SCAN+rVV10 single point with density of states (16 atoms, 5×5×5 k-mesh, 10×10×10 k-mesh for the density of states): 32 s on 16 vCPUs (AMD EPYC)."]}}